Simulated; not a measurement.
{"formula": "Y3VB7", "space_group": "Cmcm", "property": "magnetic ground state among collinear orders", "method": {"name": "r²SCAN", "program": "dft", "known_error": "On metals of V to Ni other than oxides and halides in our tests, it told rightly whether a magnet has a net moment or is an antiferromagnet in 82 of 96, made strong magnets' net moments 14% too large on average, and gave moments to 13 of 22 that have no magnetic order. Its competing phases and elements may have used any of our builds. Put on one zero, their energies agreed within 0.13 meV per atom in nine of ten, but about one magnetic run in fifty ended in another state."}, "notes": ["The moments are spins alone, and a site's is that within a sphere whose radius is about 0.4 of its atom's shortest bond.", "A label such as Y1 counts that element's sites, in the structure's order."], "caution": "Some of these results are doubtful; see the notes after them.", "values": {"magnetic_order": "ferromagnetic", "kind_of_order_is_decided_in_this_method": false, "net_moment_μB_per_formula_unit": 0.24, "magnetisation_T": 0.022, "site_moments_μB": {"Y1": 0.05, "V": -0.06}, "spin_polarisation_at_fermi_level_percent": -9, "list_of_orders": [{"order": "parallel spins", "energy_meV_per_magnetic_atom": -6.5}, {"order": "no moments", "energy_meV_per_magnetic_atom": 0}]}, "structure": {"cell": {"a": 3.44, "b": 15.934, "c": 9.426}, "sites": [["Y", "4c", 0, 0.2423, 0.25], ["Y", "8f", 0, 0.1058, 0.5596], ["V", "4c", 0, 0.053, 0.25], ["B", "4c", 0, 0.4591, 0.25], ["B", "8f", 0, 0.2733, 0.5323], ["B", "8f", 0, 0.3682, 0.6496], ["B", "8f", 0, 0.479, 0.5954]], "relaxed_in": "r²SCAN", "starting_structure": "a calculated one from the Alexandria database"}, "ground_state": {"method": "r²SCAN", "program": "dft", "energy_above_hull_meV_per_atom": 5}, "notes_on_the_results": {"notes": ["By their coarse meshes of k-points, the list's energies can be several meV off.", "The polarisation is averaged over about 0.1 eV, and is negative since it favours the minority spin.", "The magnetic order is undecided, since a rougher run with opposed spins, which are slight within the atomic spheres, ended near or below parallel spins and wasn't followed up. The values are for the lowest of the other states. DFT often gives a metal weak moments that the real one lacks, so this one's may not be real.", "No state is clearly lower than this one, of those found from eight collinear starts. The list's distances and energies, per magnetic atom, are from rougher runs with fewer k-points, on the structure relaxed from parallel spins. With the two compared states relaxed and with the full k-points, the best other state lies 4.4 meV per magnetic atom higher. One rougher run, whose opposed spins are slight within the atomic spheres, ended 2.8 meV per magnetic atom above parallel spins, and isn't counted among the other states. So parallel spins may lead by less or not at all. The atoms that count as magnetic here are 1/3 of the Y and all of the V."]}}